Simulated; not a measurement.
{"formula": "Sc2Mg3Zr", "space_group": "P4/mmm", "property": "plasma frequency and Fermi velocity", "method": {"name": "r²SCAN", "program": "The DFT code and BoltzTraP2 26.3.1", "known_error": "In our tests on 28 metals, its plasma frequencies missed the measured ones by 13% in the median and were mostly too high, most of all in the magnets Fe and FeSn, at 1.7 and 2.6 times the measured."}, "notes": ["BoltzTraP2 interpolated the bands from 945 irreducible k-points. The sums over the Fermi surface are at 300 K, without spin–orbit coupling. The plasma frequency is Drude's, unscreened. All electrons are taken to have one mean free path λ, which isn't calculated. Correlations that make electrons heavier are left out.", "These are the figures of the magnetic order that is given, and can change much with that order."], "caution": "The crystal's structure or ground state is in some doubt; see the notes after the results.", "structure": {"cell": {"a": 3.531, "c": 10.948}, "sites": [["Sc", "2g", 0, 0, 0.1736], ["Mg", "1c", 0.5, 0.5, 0], ["Mg", "2h", 0.5, 0.5, 0.3373], ["Zr", "1b", 0, 0, 0.5]], "relaxed_in": "r²SCAN", "starting_structure": "a calculated one from the Alexandria database"}, "values": {"plasma_frequency_eV": 2.67, "rms_fermi_velocity_1e5_m_per_s": 2.85, "resistivity_times_mean_free_path_1e-16_ohm_m2": 21.9, "lowest_plasma_frequency_eV": 2.19, "highest_plasma_frequency_eV": 2.88, "resistivity_times_mean_free_path_along_best_axis_1e-16_ohm_m2": 20.0, "resistivity_times_mean_free_path_along_worst_axis_1e-16_ohm_m2": 27.1, "spin_polarisation_of_current_percent": 12}, "ground_state": {"method": "r²SCAN", "program": "dft", "energy_above_hull_meV_per_atom": 54, "magnetic_order": "ferromagnetic", "kind_of_order_is_decided_in_this_method": false}, "notes_on_the_results": {"notes": ["The plasma frequency is 2.88 eV in the ab plane and 2.19 along c, with a root mean square of 2.67.", "The resistivity times λ is 20.0 × 10⁻¹⁶ Ω m² in the ab plane and 27.1 along c, with a harmonic mean of 21.9.", "The mean plasma frequency is 2.00 eV for the majority spin and 1.77 eV for the minority spin, which add in squares. In these sums the two spins have 0.45 and 0.32 states per eV and atom, with root-mean-square velocities of 2.79 and 2.93 × 10⁵ m/s. With one relaxation time, the current's spin polarisation is 12%, in favour of the majority spin.", "The remaining notes are on the crystal's structure and ground state.", "The magnetic order is undecided, since the lowest states are too close to rank with confidence. DFT often gives a metal weak moments that the real one lacks, so this one's may not be real."]}, "run_times": {"this_property": ["r²SCAN single point with band energies, 7 runs (6 atoms, 600 k-points, spin-polarised): from 13 s (bands at 72 k-points) to 15 s (bands at 320 k-points) on 16 vCPUs, summing to 99 s.", "BoltzTraP2, band interpolation and Boltzmann transport, 4 runs (6 atoms): from 4 s (12 bands, 72 irreducible k-points) to 10 s (14 bands, 945 irreducible k-points) on 4 vCPUs (AMD EPYC), summing to 25 s.", "Together these used 28 vCPU-minutes."]}}